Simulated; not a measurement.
{"property": "core-level binding energies and their shifts (XPS)", "surface": "bare α-Al₂O₃(0001)", "species": "SiH3(NiPr2) ((diisopropylamino)silane), adsorbed whole. Its N is bonded to 1 Al of the surface.", "structure_from": "r²SCAN+rVV10 in our DFT code relaxed it, after a search with a learned potential. It's the lowest structure found in which the adsorbate stays whole, but the search also met a lower product of a reaction. In that functional it lies at -1.92 eV from the clean slab and the free adsorbate.", "series": ["Core levels after adsorption of the monoaminosilanes on bare α-Al₂O₃(0001), changing the amino group", "Core levels after adsorption of SiH3(NiPr2) on bare oxides, changing the oxide", "Core levels after adsorption of SiH3(NiPr2) on α-Al₂O₃(0001), changing how the surface is ended"], "slab": "The slab was cut from the bulk crystal, with 4 Al–O₃–Al layers, of which the lowest is held. Its back is bare and relaxed. Here its cell has 56 Al, 84 O, Si, 17 H, 6 C and N in all, on 1.37 nm², which makes 0.73 of the added species per nm².", "definition": "A binding energy is the energy that takes one electron out of that atom's core shell, with the other electrons relaxed and the nuclei held, as in the main line of an X-ray photoelectron spectrum (XPS). It counts from the clean face's vacuum level, with the substrate's own lines held where they are on the clean face, as spectra are aligned in practice. A measured spectrum counts from the sample's Fermi level, and so lies several eV lower, so it's the distances between the lines here, the substrate's included, that compare with one. A shift is this line less the other, so that a positive one is a higher binding energy. Its initial-state part is the change in the depth of the shell's Kohn–Sham level without a hole, and its final-state part is the rest, which is negative where the hole is better screened. Satellites, multiplets and vibrations are left out.", "method": "Plane-wave PAW DFT in VASP 6.6.1, in r²SCAN, HSE06 and PBEsol, all on that one structure, with a cutoff of 450 eV, real-space projectors, Gaussian smearing of 0.05 eV, the Γ point, and the Coulomb kernel cut off across the vacuum. The PAW files are Al_GW, O, Si_GW, H, C and N_GW. Each energy is the difference of two self-consistent total energies, with and without the hole (ΔSCF). The hole is spherical and has no spin, and the rest of the core is frozen. The runs have no spin. The electron leaves the slab. Our own classical correction turns the thin slab, with a hole in every cell, into a thick solid with one hole. It treats the hole as a charge in a layered dielectric (after Komsa and Pasquarello, Phys. Rev. Lett. 110, 095505, 2013), whose permittivity is the slab's own answer to a field in r²SCAN. With a hole the bands' fillings are held, with few or no empty bands, so VASP's warnings of too few bands and of their order are expected. The energy is minimised until a step gains under 3 meV, or for at most 16 steps (twice, if those still gain over 30), in PBEsol from the ground state's orbitals, and then in each other functional from the last one's. That aims at the state which grows out of the ground state, though where the hole pulls an empty level down, electrons can drift into it. Charges are Bader's, from critic2, and count the hole's own. They're only a rough guide to a shift, since a hole makes its atom's basin swell, and the border between two atoms of one element moves easily. So a species' gain of Bader electrons overstates what the hole draws from the slab, most of all where its atom is bonded to the surface. A bond here is a distance within about 0.4 Å of the sum of two covalent radii.", "scale": "The calculation gives only differences, so each functional is made to match one measured line of each element, which no shift depends on: Si 2p3/2 at 107.1 eV in SiH4 gas (our estimate from the 107.3 eV that Ozaki et al., 2016 give for Si 2p, which we take for the doublet's centre); N 1s at 405.52 eV in NH3 gas (as given by Jana and Herbert, 2023); C 1s at 290.84 eV in CH4 gas (as given by Wang and Chong, 2025); Al 2p3/2 at 72.7 eV from the Fermi level in aluminium (as given by Preobrajenski et al., 2021), with HSE06 made to match r²SCAN on AlCl3 gas instead; O 1s at 539.9 eV in H2O gas (as given by Ozaki et al., 2016). ", "known_errors": "Our lab check was on OH, water and small molecules on oxides, half of them on TiO₂. r²SCAN missed 14 measured shifts between two lines of one element in one sample by 0.30 eV on average, or 11% of their mean size (HSE06 by 0.31 eV and PBEsol by 0.29 eV), and by 1.1 at most, and had the right sign in 14 of the 14 of 0.2 eV or more. It missed 4 distances between lines of unlike elements by 0.34 eV on average, or 0.16% (HSE06 by 0.26 eV and PBEsol by 0.53 eV), and by 0.5 at most. That met our own marks. It had no case like this one, with such a species on this sort of substrate, so these values' errors may be larger. The scale of Al is set in a metallic crystal, and carries over to other materials less well. On such scales r²SCAN's binding energies of gases were off from measurements by -0.1 to +0.1 eV for Sn, -1.2 to -0.3 eV for Ti, -1.1 to -0.3 eV for Cr, +0.3 to +0.4 eV for Fe and +0.2 to +0.9 eV for Co (at most 0.3%), and no other element was tested. A distance between such a line and another element's has that error too, and shifts between like compounds should be surer. On the molecules by which we chose the PAW files, r²SCAN's shifts differed on average from those of all-electron PySCF, whose whole core relaxes, by 0.18 eV for Si (7%; 6 molecules; 0.11 eV in the final-state part alone), 0.04 eV for N (1%; 8 molecules; 0.02 eV in the final-state part alone), 0.05 eV for C (1%; 10 molecules; 0.03 eV in the final-state part alone), 0.15 eV for Al (6%; 6 molecules; 0.09 eV in the final-state part alone) and 0.03 eV for O (2%; 8 molecules; 0.05 eV in the final-state part alone). In tests on a few insulators and semiconductors, a line moved by 0.03 eV on average and 0.16 at most with the holes twice as far apart, at the same coverage (21 holes, in PBEsol); by 0.03 eV on average and 0.10 at most with a thicker slab (9 holes, in PBEsol); by 0.01 eV on average and 0.08 at most with a finer k-mesh (15 holes, in PBEsol); by 0.03 eV on average and 0.13 at most with a cutoff of 600 eV and exact projectors (9 holes, in r²SCAN). Between our thin slabs of one compound, the distance of the substrate's own lines from each other varies by up to about 0.4 eV (0.7 in SrTiO₃). No shift of a surface species from a free molecule was checked against measurements, and such a one also has the error of the face's vacuum level. The lines are for this coverage, and include the field of the species in the other cells. In three PBEsol tests outside metals, a quarter of the coverage moved a line by 0.14 to 0.37 eV, or 14 to 27% of the species' change to the vacuum level. A line also depends on its structure: bonds 0.02 Å shorter moved one molecule's Hf 4f by 0.22 eV.", "substrate": {"about": "Its own lines are of a hole on one atom near the clean slab's middle, which is only 3 Å under its outermost atoms, moved by their initial-state shifts to the mean of that element's atoms there.", "binding_energy_eV": {"Al 2p3/2": {"r²SCAN": 78.69, "HSE06": 78.57, "PBEsol": 78.47}, "O 1s": {"r²SCAN": 535.34, "HSE06": 535.24, "PBEsol": 535.46}}, "electronic_permittivity_in_the_slab's_middle_in_r²SCAN": 3.2, "change_of_the_vacuum_level_from_the_clean_face's_in_r²SCAN_eV": -0.57}, "lines": [{"line": "Si 2p3/2", "atom": "Si1", "which_is": "Si in SiH3(NiPr2), bonded to 3 H and N", "atoms_like_it_with_itself": 1, "bond_lengths_ang": {"H": [1.47, 1.47, 1.49], "N": [1.82]}, "height_over_the_clean_face's_outermost_heavy_atom_ang": 2.8, "binding_energy_eV": {"r²SCAN": 106.39, "HSE06": 106.43, "PBEsol": 106.32}, "shifts": [{"from": "free SiH3(NiPr2)'s Si bonded to 3 H and N", "eV": {"r²SCAN": -0.02, "HSE06": -0.01, "PBEsol": -0.07}, "initial-state_part_in_r²SCAN_eV": 0.9, "final-state_part_in_r²SCAN_eV": -0.92}], "in_r²SCAN": {"bader_charge_without_and_with_the_hole_e": [2.71, 1.94], "species'_gain_of_bader_electrons_with_the_hole": 0.11, "correction_for_the_hole's_images_already_included_eV": 2.6}}, {"line": "N 1s", "atom": "N2", "which_is": "N in SiH3(NiPr2), bonded to 2 C and Si, and to Al of the surface", "atoms_like_it_with_itself": 1, "bond_lengths_ang": {"C": [1.53, 1.54], "Si": [1.82], "surface Al": [2.04]}, "height_over_the_clean_face's_outermost_heavy_atom_ang": 2.4, "binding_energy_eV": {"r²SCAN": 404.59, "HSE06": 404.68, "PBEsol": 404.72}, "shifts": [{"from": "free SiH3(NiPr2)'s N bonded to 2 C and Si", "eV": {"r²SCAN": 0.96, "HSE06": 1.02, "PBEsol": 0.91}, "initial-state_part_in_r²SCAN_eV": 2.05, "final-state_part_in_r²SCAN_eV": -1.09}], "in_r²SCAN": {"bader_charge_without_and_with_the_hole_e": [-1.56, -1.36], "species'_gain_of_bader_electrons_with_the_hole": 0.12, "correction_for_the_hole's_images_already_included_eV": 2.59}}, {"line": "C 1s", "atom": "C3", "which_is": "C in SiH3(NiPr2), bonded to H, 2 C and N", "atoms_like_it_with_itself": 2, "bond_lengths_ang": {"H": [1.09], "C": [1.52, 1.53], "N": [1.54]}, "height_over_the_clean_face's_outermost_heavy_atom_ang": 2.7, "binding_energy_eV": {"r²SCAN": 291.2, "HSE06": 291.26, "PBEsol": 291.22}, "shifts": [{"from": "free SiH3(NiPr2)'s C bonded to H, N and 2 C", "eV": {"r²SCAN": -0.16, "HSE06": -0.14, "PBEsol": -0.21}, "initial-state_part_in_r²SCAN_eV": 0.79, "final-state_part_in_r²SCAN_eV": -0.95}], "in_r²SCAN": {"bader_charge_without_and_with_the_hole_e": [0.26, -0.77], "species'_gain_of_bader_electrons_with_the_hole": 0.09, "range_of_the_like_atoms'_initial-state_shifts_from_this_one_eV": [0.0, 0.08], "correction_for_the_hole's_images_already_included_eV": 2.62}}, {"line": "C 1s", "atom": "C4", "which_is": "C in SiH3(NiPr2), bonded to 3 H and C", "atoms_like_it_with_itself": 4, "bond_lengths_ang": {"H": [1.09, 1.09, 1.09], "C": [1.52]}, "height_over_the_clean_face's_outermost_heavy_atom_ang": 2.7, "binding_energy_eV": {"r²SCAN": 289.82, "HSE06": 289.83, "PBEsol": 289.8}, "shifts": [{"from": "free SiH3(NiPr2)'s C bonded to 3 H and C", "eV": {"r²SCAN": -0.48, "HSE06": -0.48, "PBEsol": -0.54}, "initial-state_part_in_r²SCAN_eV": 0.43, "final-state_part_in_r²SCAN_eV": -0.91}], "in_r²SCAN": {"bader_charge_without_and_with_the_hole_e": [-0.01, -1.11], "species'_gain_of_bader_electrons_with_the_hole": 0.08, "range_of_the_like_atoms'_initial-state_shifts_from_this_one_eV": [0.0, 0.31], "correction_for_the_hole's_images_already_included_eV": 2.6}}, {"line": "Al 2p3/2", "atom": "Al5", "which_is": "surface Al bonded to 3 O, and to N of the species", "atoms_like_it_with_itself": 1, "bond_lengths_ang": {"O": [1.72, 1.72, 1.73], "species N": [2.04]}, "height_over_the_clean_face's_outermost_heavy_atom_ang": 0.4, "binding_energy_eV": {"r²SCAN": 78.25, "HSE06": 78.19, "PBEsol": 78.14}, "shifts": [{"from": "the substrate's own line", "eV": {"r²SCAN": -0.44, "HSE06": -0.39, "PBEsol": -0.34}, "initial-state_part_in_r²SCAN_eV": -0.63, "final-state_part_in_r²SCAN_eV": 0.19}], "in_r²SCAN": {"bader_charge_without_and_with_the_hole_e": [2.46, 2.91], "correction_for_the_hole's_images_already_included_eV": 2.35}}], "agreement_of_the_functionals": {"shifts_whose_sign_they_agree_on": 4, "shifts_whose_sign_they_disagree_on": 0, "other_shifts_within_0.1_eV_of_zero_in_one_or_more": 1, "their_mean_span": "0.08 eV, or 19% of the shifts' mean size"}, "clean_face's_top_atoms'_binding_energies_in_r²SCAN_eV": ["Al bonded to 3 O, 0.0 Å deep: 79.04", "Al bonded to 6 O, 1.0 Å deep: 78.19", "Al bonded to 6 O, 1.3 Å deep: 78.65"], "structure": {"about": "In Å, with z along the outward normal. The atoms with lines are numbered, and the rest of the species and the slab's nearest atoms follow.", "cell_ang": [[12.576, 0.0, 0.0], [-6.288, 10.891, 0.0], [0.0, 0.0, 22.0]], "atoms": ["Si1 0.00 0.00 0.00", "N2 -1.76 0.27 -0.35", "C3 -2.57 -1.01 -0.02", "C4 -4.07 -0.78 -0.09", "Al5 -1.86 0.40 -2.38", "H 0.20 0.12 1.47", "H 0.82 1.02 -0.67", "H 0.34 -1.37 -0.42", "C -2.18 -1.71 1.28", "C -2.31 1.55 0.28", "C -2.57 1.47 1.78", "C -1.38 2.72 0.02", "H -4.46 -0.27 0.79", "H -4.37 -0.25 -0.99", "H -4.55 -1.77 -0.11", "H -2.30 -1.69 -0.84", "H -2.38 -1.11 2.17", "H -1.13 -2.01 1.30", "H -2.77 -2.62 1.35", "H -3.26 1.74 -0.24", "H -1.66 1.23 2.33", "H -3.34 0.76 2.06", "H -2.90 2.46 2.11", "H -1.06 2.80 -1.02", "H -1.91 3.64 0.27", "H -0.49 2.68 0.66", "O -2.12 2.02 -2.93", "O -3.12 -0.63 -2.95", "O -0.32 -0.17 -2.91", "O 0.43 2.45 -2.91", "O -5.72 -1.05 -2.92", "O -1.24 -2.60 -2.89", "O -1.18 4.47 -2.91", "O -4.77 1.36 -2.89", "O 2.34 0.51 -2.92", "O 1.33 -2.22 -2.91", "Al -2.74 -2.16 -3.78", "Al -5.45 -2.71 -2.83", "Al -0.97 2.97 -4.06", "Al -3.63 2.45 -3.77", "O -3.86 -3.28 -2.91", "Al 0.81 0.92 -3.78", "Al -4.52 -0.11 -4.07", "O -0.55 1.41 -5.08", "O -3.39 1.04 -5.08", "O -1.64 -1.24 -5.08", "Al -0.08 -1.65 -4.05", "Al 2.64 -1.15 -2.83", "Al -2.76 5.07 -2.82", "Al 1.74 3.52 -2.83"]}, "run_times": ["the ground state of a slab in VASP, in PBEsol and then r²SCAN and then HSE06, with its answer to a field (165 atoms): 2,055 s on 16 vCPUs (AMD EPYC).", "a core hole of a slab in VASP, in PBEsol and then r²SCAN and then HSE06, 5 runs (165 atoms): 817 to 1,273 s each on 16 vCPUs (AMD EPYC)."]}